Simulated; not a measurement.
{"material": "Tl in Ti", "family": "solutes and basal stacking faults in ruthenium and titanium", "design": {"metal": "Ti", "solute": "Tl"}, "subject": "A solute's effect on the basal stacking fault I₂ of an hcp metal", "method": "The DFT code: r²SCAN with PAW at 420 eV and Gaussian smearing of 0.2 eV, extrapolated to none. Periodic stacks of six basal layers of four atoms, with and without the intrinsic fault I₂, have their atoms relaxed in a fixed cell, on a mesh of 17×17×6 k-points in Ru and 15×15×6 in Ti. A solute's volume comes from the stress in a crystal of 96 atoms, which the learned potential PET-OMat (for Ru) or PET-MAD (for Ti) relaxes first. V, Cr, Mn, Fe and Co are given a starting spin. If that potential finds that a rattle lowers any stack with the solute, all four start from its rattled minima, on a coarser mesh.", "check_against_measurements": {"summary": "No measured slope was found for any hcp metal, so the checks are on others. Five solutes' slopes in Cu and Ag were off by 60% of their size, and the ratio between two pure fcc metals' faults by about 30%. A sixth slope, of Mg in Al (Kritzinger 1967), whose measured change is within its own error, was missed by 36 mJ/m² for each at.%. The one hcp metal with a measured fault, Co, came out with the wrong sign (−75 mJ/m², against 27, Korner 1983), and so isn't offered.", "properties": {"slope of the stacking-fault energy": {"bar": "unchecked", "least_change_taken_as_resolved": "20 mJ/m² per at.%"}}}, "limits": "All is at 0 K. The solute takes the place of a metal atom and lies at random, so it doesn't gather at the fault, and whether it would dissolve or precipitate isn't tested. Each solute has six images of itself two bond lengths away in its layer, with their spins parallel, and the slope is that between 0 and 4.2 at.%. A solute with spin starts from one state in each cell, and no lower one is sought.", "values": [{"property": "volume that one dissolved atom adds", "value": 4.561, "unit": "Å³"}, {"property": "stacking-fault energy of the pure metal", "value": 349.498, "unit": "mJ/m²"}, {"property": "slope of the stacking-fault energy", "value": -27.051, "unit": "mJ/m² per at.%"}], "report": "Ti is hcp here, with a = 2.935 Å, c = 4.637 Å and a bulk modulus of 118 GPa.\nIn the grain, Tl (in place of one Ti, 12 neighbours at 2.92–2.96 Å and the next at 4.16) changes the volume by +4.56 Å³, or +26% of one Ti atom's. The learned potential PET-MAD relaxed that cell, and r²SCAN relaxed it further.\nAt 0 K, the intrinsic stacking fault of pure Ti costs 349.5 mJ/m². With Tl as a quarter of the first, second or third layer from the fault, it costs 151.3, 215.0 or 344.1. Their mean, 236.8, stands for a random solution of 4.2 at.%, at that solution's own volume, so each at.% changes the fault's energy by -27.05 mJ/m².", "cells": [{"cell": "clean grain", "k_mesh": [5, 5, 4], "energy_eV": -240419.26746947475, "stress_GPa": [[-0.0823, -0.0, 0.0], [-0.0, -0.0823, 0.0], [0.0, 0.0, -0.0944]], "total_site_moment_bohr_magnetons": 0.0, "start_made_by": "the ideal lattice", "start_angstrom": {"symbols": ["Ti", "Ti", "Ti", "Ti", "Ti", "Ti", "Ti", "Ti", "Ti", "Ti", "Ti", "Ti", "Ti", "Ti", "Ti", "Ti", "Ti", "Ti", "Ti", "Ti", "Ti", "Ti", "Ti", "Ti", "Ti", "Ti", "Ti", "Ti", "Ti", "Ti", "Ti", "Ti", "Ti", "Ti", "Ti", "Ti", "Ti", "Ti", "Ti", "Ti", "Ti", "Ti", "Ti", "Ti", "Ti", "Ti", "Ti", "Ti", "Ti", "Ti", "Ti", "Ti", "Ti", "Ti", "Ti", "Ti", "Ti", "Ti", "Ti", "Ti", "Ti", "Ti", "Ti", "Ti", "Ti", "Ti", "Ti", "Ti", "Ti", "Ti", "Ti", "Ti", "Ti", "Ti", "Ti", "Ti", "Ti", "Ti", "Ti", "Ti", "Ti", "Ti", "Ti", "Ti", "Ti", "Ti", "Ti", "Ti", "Ti", "Ti", "Ti", "Ti", "Ti", "Ti", "Ti", "Ti"], "cell": [[11.7404, 0.0, 0.0], [-5.8702, 10.167485, 0.0], [0.0, 0.0, 13.9107]], "positions": [[0.0, 0.0, 0.0], [0.0, 1.694581, 2.31845], [0.0, 0.0, 4.6369], [0.0, 1.694581, 6.95535], [0.0, 0.0, 9.2738], [0.0, 1.694581, 11.59225], [-1.46755, 2.541871, 0.0], [-1.46755, 4.236452, 2.31845], [-1.46755, 2.541871, 4.6369], [-1.46755, 4.236452, 6.95535], [-1.46755, 2.541871, 9.2738], [-1.46755, 4.236452, 11.59225], [-2.9351, 5.083742, 0.0], [-2.9351, 6.778323, 2.31845], [-2.9351, 5.083742, 4.6369], [-2.9351, 6.778323, 6.95535], [-2.9351, 5.083742, 9.2738], [-2.9351, 6.778323, 11.59225], [-4.40265, 7.625613, 0.0], [-4.40265, 9.320194, 2.31845], [-4.40265, 7.625613, 4.6369], [-4.40265, 9.320194, 6.95535], [-4.40265, 7.625613, 9.2738], [-4.40265, 9.320194, 11.59225], [2.9351, 0.0, 0.0], [2.9351, 1.694581, 2.31845], [2.9351, 0.0, 4.6369], [2.9351, 1.694581, 6.95535], [2.9351, 0.0, 9.2738], [2.9351, 1.694581, 11.59225], [1.46755, 2.541871, 0.0], [1.46755, 4.236452, 2.31845], [1.46755, 2.541871, 4.6369], [1.46755, 4.236452, 6.95535], [1.46755, 2.541871, 9.2738], [1.46755, 4.236452, 11.59225], [0.0, 5.083742, 0.0], [0.0, 6.778323, 2.31845], [0.0, 5.083742, 4.6369], [0.0, 6.778323, 6.95535], [0.0, 5.083742, 9.2738], [0.0, 6.778323, 11.59225], [-1.46755, 7.625613, 0.0], [-1.46755, 9.320194, 2.31845], [-1.46755, 7.625613, 4.6369], [-1.46755, 9.320194, 6.95535], [-1.46755, 7.625613, 9.2738], [-1.46755, 9.320194, 11.59225], [5.8702, 0.0, 0.0], [5.8702, 1.694581, 2.31845], [5.8702, 0.0, 4.6369], [5.8702, 1.694581, 6.95535], [5.8702, 0.0, 9.2738], [5.8702, 1.694581, 11.59225], [4.40265, 2.541871, 0.0], [4.40265, 4.236452, 2.31845], [4.40265, 2.541871, 4.6369], [4.40265, 4.236452, 6.95535], [4.40265, 2.541871, 9.2738], [4.40265, 4.236452, 11.59225], [2.9351, 5.083742, 0.0], [2.9351, 6.778323, 2.31845], [2.9351, 5.083742, 4.6369], [2.9351, 6.778323, 6.95535], [2.9351, 5.083742, 9.2738], [2.9351, 6.778323, 11.59225], [1.46755, 7.625613, 0.0], [1.46755, 9.320194, 2.31845], [1.46755, 7.625613, 4.6369], [1.46755, 9.320194, 6.95535], [1.46755, 7.625613, 9.2738], [1.46755, 9.320194, 11.59225], [8.8053, 0.0, 0.0], [8.8053, 1.694581, 2.31845], [8.8053, 0.0, 4.6369], [8.8053, 1.694581, 6.95535], [8.8053, 0.0, 9.2738], [8.8053, 1.694581, 11.59225], [7.33775, 2.541871, 0.0], [7.33775, 4.236452, 2.31845], [7.33775, 2.541871, 4.6369], [7.33775, 4.236452, 6.95535], [7.33775, 2.541871, 9.2738], [7.33775, 4.236452, 11.59225], [5.8702, 5.083742, 0.0], [5.8702, 6.778323, 2.31845], [5.8702, 5.083742, 4.6369], [5.8702, 6.778323, 6.95535], [5.8702, 5.083742, 9.2738], [5.8702, 6.778323, 11.59225], [4.40265, 7.625613, 0.0], [4.40265, 9.320194, 2.31845], [4.40265, 7.625613, 4.6369], [4.40265, 9.320194, 6.95535], [4.40265, 7.625613, 9.2738], [4.40265, 9.320194, 11.59225]]}, "relaxed_by_dft_angstrom": {"symbols": ["Ti", "Ti", "Ti", "Ti", "Ti", "Ti", "Ti", "Ti", "Ti", "Ti", "Ti", "Ti", "Ti", "Ti", "Ti", "Ti", "Ti", "Ti", "Ti", "Ti", "Ti", "Ti", "Ti", "Ti", "Ti", "Ti", "Ti", "Ti", "Ti", "Ti", "Ti", "Ti", "Ti", "Ti", "Ti", "Ti", "Ti", "Ti", "Ti", "Ti", "Ti", "Ti", "Ti", "Ti", "Ti", "Ti", "Ti", "Ti", "Ti", "Ti", "Ti", "Ti", "Ti", "Ti", "Ti", "Ti", "Ti", "Ti", "Ti", "Ti", "Ti", "Ti", "Ti", "Ti", "Ti", "Ti", "Ti", "Ti", "Ti", "Ti", "Ti", "Ti", "Ti", "Ti", "Ti", "Ti", "Ti", "Ti", "Ti", "Ti", "Ti", "Ti", "Ti", "Ti", "Ti", "Ti", "Ti", "Ti", "Ti", "Ti", "Ti", "Ti", "Ti", "Ti", "Ti", "Ti"], "cell": [[11.7404, 0.0, 0.0], [-5.8702, 10.167485, 0.0], [0.0, 0.0, 13.9107]], "positions": [[-0.0, -0.0, -0.0], [0.0, 1.694581, 2.31845], [-0.0, -0.0, 4.6369], [0.0, 1.694581, 6.95535], [-0.0, -0.0, 9.2738], [0.0, 1.694581, 11.59225], [-1.46755, 2.541871, -0.0], [-1.46755, 4.236452, 2.31845], [-1.46755, 2.541871, 4.6369], [-1.46755, 4.236452, 6.95535], [-1.46755, 2.541871, 9.2738], [-1.46755, 4.236452, 11.59225], [-2.9351, 5.083742, -0.0], [-2.9351, 6.778323, 2.31845], [-2.9351, 5.083742, 4.6369], [-2.9351, 6.778323, 6.95535], [-2.9351, 5.083742, 9.2738], [-2.9351, 6.778323, 11.59225], [-4.40265, 7.625613, -0.0], [-4.40265, 9.320194, 2.31845], [-4.40265, 7.625613, 4.6369], [-4.40265, 9.320194, 6.95535], [-4.40265, 7.625613, 9.2738], [-4.40265, 9.320194, 11.59225], [2.9351, -0.0, -0.0], [2.9351, 1.694581, 2.31845], [2.9351, -0.0, 4.6369], [2.9351, 1.694581, 6.95535], [2.9351, -0.0, 9.2738], [2.9351, 1.694581, 11.59225], [1.46755, 2.541871, -0.0], [1.46755, 4.236452, 2.31845], [1.46755, 2.541871, 4.6369], [1.46755, 4.236452, 6.95535], [1.46755, 2.541871, 9.2738], [1.46755, 4.236452, 11.59225], [-0.0, 5.083742, -0.0], [-0.0, 6.778323, 2.31845], [-0.0, 5.083742, 4.6369], [-0.0, 6.778323, 6.95535], [-0.0, 5.083742, 9.2738], [-0.0, 6.778323, 11.59225], [-1.46755, 7.625613, -0.0], [-1.46755, 9.320194, 2.31845], [-1.46755, 7.625613, 4.6369], [-1.46755, 9.320194, 6.95535], [-1.46755, 7.625613, 9.2738], [-1.46755, 9.320194, 11.59225], [5.8702, -0.0, -0.0], [5.8702, 1.694581, 2.31845], [5.8702, -0.0, 4.6369], [5.8702, 1.694581, 6.95535], [5.8702, -0.0, 9.2738], [5.8702, 1.694581, 11.59225], [4.40265, 2.541871, -0.0], [4.40265, 4.236452, 2.31845], [4.40265, 2.541871, 4.6369], [4.40265, 4.236452, 6.95535], [4.40265, 2.541871, 9.2738], [4.40265, 4.236452, 11.59225], [2.9351, 5.083742, -0.0], [2.9351, 6.778323, 2.31845], [2.9351, 5.083742, 4.6369], [2.9351, 6.778323, 6.95535], [2.9351, 5.083742, 9.2738], [2.9351, 6.778323, 11.59225], [1.46755, 7.625613, -0.0], [1.46755, 9.320194, 2.31845], [1.46755, 7.625613, 4.6369], [1.46755, 9.320194, 6.95535], [1.46755, 7.625613, 9.2738], [1.46755, 9.320194, 11.59225], [8.8053, -0.0, -0.0], [8.8053, 1.694581, 2.31845], [8.8053, -0.0, 4.6369], [8.8053, 1.694581, 6.95535], [8.8053, -0.0, 9.2738], [8.8053, 1.694581, 11.59225], [7.33775, 2.541871, -0.0], [7.33775, 4.236452, 2.31845], [7.33775, 2.541871, 4.6369], [7.33775, 4.236452, 6.95535], [7.33775, 2.541871, 9.2738], [7.33775, 4.236452, 11.59225], [5.8702, 5.083742, -0.0], [5.8702, 6.778323, 2.31845], [5.8702, 5.083742, 4.6369], [5.8702, 6.778323, 6.95535], [5.8702, 5.083742, 9.2738], [5.8702, 6.778323, 11.59225], [4.40265, 7.625613, -0.0], [4.40265, 9.320194, 2.31845], [4.40265, 7.625613, 4.6369], [4.40265, 9.320194, 6.95535], [4.40265, 7.625613, 9.2738], [4.40265, 9.320194, 11.59225]]}}, {"cell": "grain with one Tl", "site": "in place of one Ti, 12 neighbours at 2.92–2.96 Å and the next at 4.16", "energy_from_the_grain_eV": 0.0, "k_mesh": [5, 5, 4], "energy_eV": -249373.36090889762, "stress_GPa": [[-0.2956, -0.0, -0.0], [-0.0, -0.2956, -0.0], [-0.0, -0.0, -0.6361]], "total_site_moment_bohr_magnetons": 0.0, "start_made_by": "relaxation in the learned potential PET-MAD", "start_angstrom": {"symbols": ["Tl", "Ti", "Ti", "Ti", "Ti", "Ti", "Ti", "Ti", "Ti", "Ti", "Ti", "Ti", "Ti", "Ti", "Ti", "Ti", "Ti", "Ti", "Ti", "Ti", "Ti", "Ti", "Ti", "Ti", "Ti", "Ti", "Ti", "Ti", "Ti", "Ti", "Ti", "Ti", "Ti", "Ti", "Ti", "Ti", "Ti", "Ti", "Ti", "Ti", "Ti", "Ti", "Ti", "Ti", "Ti", "Ti", "Ti", "Ti", "Ti", "Ti", "Ti", "Ti", "Ti", "Ti", "Ti", "Ti", "Ti", "Ti", "Ti", "Ti", "Ti", "Ti", "Ti", "Ti", "Ti", "Ti", "Ti", "Ti", "Ti", "Ti", "Ti", "Ti", "Ti", "Ti", "Ti", "Ti", "Ti", "Ti", "Ti", "Ti", "Ti", "Ti", "Ti", "Ti", "Ti", "Ti", "Ti", "Ti", "Ti", "Ti", "Ti", "Ti", "Ti", "Ti", "Ti", "Ti"], "cell": [[11.7404, 0.0, 0.0], [-5.8702, 10.167485, 0.0], [0.0, 0.0, 13.9107]], "positions": [[0.000944, 0.003896, 0.004883], [0.000944, 1.716763, 2.365786], [0.000944, 0.003896, 4.611965], [0.000944, 1.692805, 6.960233], [0.000944, 0.003896, 9.308501], [0.000944, 1.716763, 11.55468], [-1.520338, 2.545059, 0.004883], [-1.465887, 4.231379, 2.323212], [-1.463889, 2.548454, 4.65134], [-1.462807, 4.244576, 6.960233], [-1.463889, 2.548454, 9.269126], [-1.465887, 4.231379, 11.597254], [-2.91828, 5.096804, 0.004883], [-2.941564, 6.787327, 2.323212], [-2.937903, 5.085475, 4.640829], [-2.928595, 6.783396, 6.960233], [-2.937903, 5.085475, 9.279637], [-2.941564, 6.787327, 11.597254], [-4.429185, 7.583331, 0.004883], [-4.38587, 9.314948, 2.365786], [-4.39802, 7.63052, 4.65134], [-4.406618, 9.326927, 6.960233], [-4.39802, 7.63052, 9.269126], [-4.38587, 9.314948, 11.55468], [2.962297, 0.050783, 0.004883], [2.958126, 1.711226, 2.352787], [2.937012, 0.000199, 4.65134], [2.939139, 1.700264, 6.960233], [2.937012, 0.000199, 9.269126], [2.958126, 1.711226, 11.567679], [1.522226, 2.545059, 0.004883], [1.467775, 4.231379, 2.323212], [1.465777, 2.548454, 4.65134], [1.464695, 4.244576, 6.960233], [1.465777, 2.548454, 9.269126], [1.467775, 4.231379, 11.597254], [0.000944, 5.051117, 0.004883], [0.000944, 6.782219, 2.303115], [0.000944, 5.090544, 4.636003], [0.000944, 6.782219, 6.960233], [0.000944, 5.090544, 9.284463], [0.000944, 6.782219, 11.617351], [-1.498234, 7.647771, 0.004883], [-1.474733, 9.327953, 2.323212], [-1.46409, 7.628057, 4.636003], [-1.464844, 9.318686, 6.960233], [-1.46409, 7.628057, 9.284463], [-1.474733, 9.327953, 11.597254], [5.871144, -0.014435, 0.004883], [5.871144, 1.698551, 2.31746], [5.871144, 0.008223, 4.640829], [5.871144, 1.69439, 6.960233], [5.871144, 0.008223, 9.279637], [5.871144, 1.698551, 11.603006], [4.39418, 2.540332, 0.004883], [4.403658, 4.240311, 2.31746], [4.411265, 2.550196, 4.64921], [4.400054, 4.242392, 6.960233], [4.411265, 2.550196, 9.271256], [4.403658, 4.240311, 11.603006], [2.920169, 5.096804, 0.004883], [2.943453, 6.787327, 2.323212], [2.939791, 5.085475, 4.640829], [2.930483, 6.783396, 6.960233], [2.939791, 5.085475, 9.279637], [2.943453, 6.787327, 11.597254], [1.500123, 7.647771, 0.004883], [1.476621, 9.327953, 2.323212], [1.465978, 7.628057, 4.636003], [1.466732, 9.318686, 6.960233], [1.465978, 7.628057, 9.284463], [1.476621, 9.327953, 11.597254], [8.779991, 0.050783, 0.004883], [8.784162, 1.711226, 2.352787], [8.805276, 0.000199, 4.65134], [8.80315, 1.700264, 6.960233], [8.805276, 0.000199, 9.269126], [8.784162, 1.711226, 11.567679], [7.348108, 2.540332, 0.004883], [7.33863, 4.240311, 2.31746], [7.331024, 2.550196, 4.64921], [7.342234, 4.242392, 6.960233], [7.331024, 2.550196, 9.271256], [7.33863, 4.240311, 11.603006], [5.871144, 5.098509, 0.004883], [5.871144, 6.756722, 2.352787], [5.871144, 5.078782, 4.64921], [5.871144, 6.778646, 6.960233], [5.871144, 5.078782, 9.271256], [5.871144, 6.756722, 11.567679], [4.431073, 7.583331, 0.004883], [4.387758, 9.314948, 2.365786], [4.399908, 7.63052, 4.65134], [4.408506, 9.326927, 6.960233], [4.399908, 7.63052, 9.269126], [4.387758, 9.314948, 11.55468]]}, "relaxed_by_dft_angstrom": {"symbols": ["Tl", "Ti", "Ti", "Ti", "Ti", "Ti", "Ti", "Ti", "Ti", "Ti", "Ti", "Ti", "Ti", "Ti", "Ti", "Ti", "Ti", "Ti", "Ti", "Ti", "Ti", "Ti", "Ti", "Ti", "Ti", "Ti", "Ti", "Ti", "Ti", "Ti", "Ti", "Ti", "Ti", "Ti", "Ti", "Ti", "Ti", "Ti", "Ti", "Ti", "Ti", "Ti", "Ti", "Ti", "Ti", "Ti", "Ti", "Ti", "Ti", "Ti", "Ti", "Ti", "Ti", "Ti", "Ti", "Ti", "Ti", "Ti", "Ti", "Ti", "Ti", "Ti", "Ti", "Ti", "Ti", "Ti", "Ti", "Ti", "Ti", "Ti", "Ti", "Ti", "Ti", "Ti", "Ti", "Ti", "Ti", "Ti", "Ti", "Ti", "Ti", "Ti", "Ti", "Ti", "Ti", "Ti", "Ti", "Ti", "Ti", "Ti", "Ti", "Ti", "Ti", "Ti", "Ti", "Ti"], "cell": [[11.7404, 0.0, 0.0], [-5.8702, 10.167485, 0.0], [0.0, 0.0, 13.9107]], "positions": [[0.000944, 0.003896, 0.004883], [0.000944, 1.724815, 2.368734], [0.000944, 0.003896, 4.60075], [0.000944, 1.684266, 6.960233], [0.000944, 0.003896, 9.319716], [0.000944, 1.724815, 11.551732], [-1.505071, 2.549943, 0.004883], [-1.473199, 4.23636, 2.332486], [-1.464411, 2.54708, 4.653731], [-1.462157, 4.245603, 6.960233], [-1.464411, 2.54708, 9.266735], [-1.473199, 4.23636, 11.58798], [-2.929451, 5.090355, 0.004883], [-2.940907, 6.778504, 2.332486], [-2.93848, 5.085142, 4.645111], [-2.92738, 6.783445, 6.960233], [-2.93848, 5.085142, 9.275355], [-2.940907, 6.778504, 11.58798], [-4.417322, 7.594111, 0.004883], [-4.378896, 9.310922, 2.368734], [-4.399472, 7.630755, 4.653731], [-4.414013, 9.331196, 6.960233], [-4.399472, 7.630755, 9.266735], [-4.378896, 9.310922, 11.551732], [2.958893, 0.03512, 0.004883], [2.96598, 1.71576, 2.36217], [2.936083, 0.001339, 4.653731], [2.93931, 1.700363, 6.960233], [2.936083, 0.001339, 9.266735], [2.96598, 1.71576, 11.558296], [1.506959, 2.549943, 0.004883], [1.475087, 4.23636, 2.332486], [1.466299, 2.54708, 4.653731], [1.464045, 4.245603, 6.960233], [1.466299, 2.54708, 9.266735], [1.475087, 4.23636, 11.58798], [0.000944, 5.069578, 0.004883], [0.000944, 6.782219, 2.303492], [0.000944, 5.09299, 4.635119], [0.000944, 6.782219, 6.960233], [0.000944, 5.09299, 9.285347], [0.000944, 6.782219, 11.616974], [-1.482247, 7.63854, 0.004883], [-1.466763, 9.331795, 2.332486], [-1.461971, 7.626834, 4.635119], [-1.464279, 9.31761, 6.960233], [-1.461971, 7.626834, 9.285347], [-1.466763, 9.331795, 11.58798], [5.871144, -0.001537, 0.004883], [5.871144, 1.706446, 2.32516], [5.871144, 0.008889, 4.645111], [5.871144, 1.694133, 6.960233], [5.871144, 0.008889, 9.275355], [5.871144, 1.706446, 11.595306], [4.414552, 2.552094, 0.004883], [4.410495, 4.236364, 2.32516], [4.408854, 2.548804, 4.653516], [4.399833, 4.24252, 6.960233], [4.408854, 2.548804, 9.26695], [4.410495, 4.236364, 11.595306], [2.931339, 5.090355, 0.004883], [2.942795, 6.778504, 2.332486], [2.940368, 5.085142, 4.645111], [2.929268, 6.783445, 6.960233], [2.940368, 5.085142, 9.275355], [2.942795, 6.778504, 11.58798], [1.484135, 7.63854, 0.004883], [1.468652, 9.331795, 2.332486], [1.463859, 7.626834, 4.635119], [1.466168, 9.31761, 6.960233], [1.463859, 7.626834, 9.285347], [1.468652, 9.331795, 11.58798], [8.783396, 0.03512, 0.004883], [8.776309, 1.71576, 2.36217], [8.806205, 0.001339, 4.653731], [8.802978, 1.700363, 6.960233], [8.806205, 0.001339, 9.266735], [8.776309, 1.71576, 11.558296], [7.327736, 2.552094, 0.004883], [7.331793, 4.236364, 2.32516], [7.333434, 2.548804, 4.653516], [7.342456, 4.24252, 6.960233], [7.333434, 2.548804, 9.26695], [7.331793, 4.236364, 11.595306], [5.871144, 5.074986, 0.004883], [5.871144, 6.747653, 2.36217], [5.871144, 5.081565, 4.653516], [5.871144, 6.778448, 6.960233], [5.871144, 5.081565, 9.26695], [5.871144, 6.747653, 11.558296], [4.41921, 7.594111, 0.004883], [4.380784, 9.310922, 2.368734], [4.40136, 7.630755, 4.653731], [4.415901, 9.331196, 6.960233], [4.40136, 7.630755, 9.266735], [4.380784, 9.310922, 11.551732]]}}, {"cell": "close-packed stack, pure, with no fault", "k_mesh": [15, 15, 6], "energy_eV": -60104.81700104462, "stress_GPa": [[-0.0911, -0.0, 0.0], [-0.0, -0.0911, 0.0], [0.0, 0.0, -0.0926]], "total_site_moment_bohr_magnetons": 0.0, "start_made_by": "the ideal lattice", "start_angstrom": {"symbols": ["Ti", "Ti", "Ti", "Ti", "Ti", "Ti", "Ti", "Ti", "Ti", "Ti", "Ti", "Ti", "Ti", "Ti", "Ti", "Ti", "Ti", "Ti", "Ti", "Ti", "Ti", "Ti", "Ti", "Ti"], "cell": [[5.87, 0.0, 0.0], [2.935, 5.083569, 0.0], [0.0, 0.0, 13.911]], "positions": [[0.0, 0.0, 0.0], [7.3375, 4.236308, 2.3185], [1.4675, 2.541785, 0.0], [5.87, 1.694523, 2.3185], [2.935, 0.0, 0.0], [4.4025, 4.236308, 2.3185], [4.4025, 2.541785, 0.0], [2.935, 1.694523, 2.3185], [0.0, 0.0, 4.637], [7.3375, 4.236308, 6.9555], [1.4675, 2.541785, 4.637], [5.87, 1.694523, 6.9555], [2.935, 0.0, 4.637], [4.4025, 4.236308, 6.9555], [4.4025, 2.541785, 4.637], [2.935, 1.694523, 6.9555], [0.0, 0.0, 9.274], [7.3375, 4.236308, 11.5925], [1.4675, 2.541785, 9.274], [5.87, 1.694523, 11.5925], [2.935, 0.0, 9.274], [4.4025, 4.236308, 11.5925], [4.4025, 2.541785, 9.274], [2.935, 1.694523, 11.5925]]}, "relaxed_by_dft_angstrom": {"symbols": ["Ti", "Ti", "Ti", "Ti", "Ti", "Ti", "Ti", "Ti", "Ti", "Ti", "Ti", "Ti", "Ti", "Ti", "Ti", "Ti", "Ti", "Ti", "Ti", "Ti", "Ti", "Ti", "Ti", "Ti"], "cell": [[5.87, 0.0, 0.0], [2.935, 5.083569, 0.0], [0.0, 0.0, 13.911]], "positions": [[-0.0, 0.0, 0.0], [7.3375, 4.236308, 2.3185], [1.4675, 2.541785, 0.0], [5.87, 1.694523, 2.3185], [2.935, 0.0, 0.0], [4.4025, 4.236308, 2.3185], [4.4025, 2.541785, 0.0], [2.935, 1.694523, 2.3185], [-0.0, 0.0, 4.637], [7.3375, 4.236308, 6.9555], [1.4675, 2.541785, 4.637], [5.87, 1.694523, 6.9555], [2.935, 0.0, 4.637], [4.4025, 4.236308, 6.9555], [4.4025, 2.541785, 4.637], [2.935, 1.694523, 6.9555], [-0.0, 0.0, 9.274], [7.3375, 4.236308, 11.5925], [1.4675, 2.541785, 9.274], [5.87, 1.694523, 11.5925], [2.935, 0.0, 9.274], [4.4025, 4.236308, 11.5925], [4.4025, 2.541785, 9.274], [2.935, 1.694523, 11.5925]]}}, {"cell": "close-packed stack, pure, with a fault", "k_mesh": [15, 15, 6], "energy_eV": -60104.166062664975, "stress_GPa": [[0.0061, 0.0, -0.0003], [0.0, 0.0061, 0.0002], [-0.0003, 0.0002, -1.2946]], "total_site_moment_bohr_magnetons": 0.0, "start_made_by": "the ideal lattice", "start_angstrom": {"symbols": ["Ti", "Ti", "Ti", "Ti", "Ti", "Ti", "Ti", "Ti", "Ti", "Ti", "Ti", "Ti", "Ti", "Ti", "Ti", "Ti", "Ti", "Ti", "Ti", "Ti", "Ti", "Ti", "Ti", "Ti"], "cell": [[5.87, 0.0, 0.0], [2.935, 5.083569, 0.0], [-1.4675, 0.847262, 13.911]], "positions": [[0.0, 0.0, 0.0], [7.3375, 4.236308, 2.3185], [1.4675, 2.541785, 0.0], [5.87, 1.694523, 2.3185], [2.935, 0.0, 0.0], [4.4025, 4.236308, 2.3185], [4.4025, 2.541785, 0.0], [2.935, 1.694523, 2.3185], [2.935, 5.083569, 4.637], [1.4675, 4.236308, 6.9555], [1.4675, 2.541785, 4.637], [-0.0, 1.694523, 6.9555], [5.87, 5.083569, 4.637], [4.4025, 4.236308, 6.9555], [4.4025, 2.541785, 4.637], [2.935, 1.694523, 6.9555], [2.935, 5.083569, 9.274], [1.4675, 4.236308, 11.5925], [1.4675, 2.541785, 9.274], [-0.0, 1.694523, 11.5925], [5.87, 5.083569, 9.274], [4.4025, 4.236308, 11.5925], [4.4025, 2.541785, 9.274], [2.935, 1.694523, 11.5925]]}, "relaxed_by_dft_angstrom": {"symbols": ["Ti", "Ti", "Ti", "Ti", "Ti", "Ti", "Ti", "Ti", "Ti", "Ti", "Ti", "Ti", "Ti", "Ti", "Ti", "Ti", "Ti", "Ti", "Ti", "Ti", "Ti", "Ti", "Ti", "Ti"], "cell": [[5.87, 0.0, 0.0], [2.935, 5.083569, 0.0], [-1.4675, 0.847262, 13.911]], "positions": [[0.000113, -6.5e-05, 0.008602], [7.337815, 4.236126, 2.331054], [1.467613, 2.541719, 0.008602], [5.870315, 1.694342, 2.331054], [2.935113, -6.5e-05, 0.008602], [4.402815, 4.236126, 2.331054], [4.402613, 2.541719, 0.008602], [2.935315, 1.694342, 2.331054], [2.935317, 5.083386, 4.650367], [1.467183, 4.236491, 6.942133], [1.467817, 2.541601, 4.650367], [-0.000317, 1.694707, 6.942133], [5.870317, 5.083386, 4.650367], [4.402183, 4.236491, 6.942133], [4.402817, 2.541601, 4.650367], [2.934683, 1.694707, 6.942133], [2.934685, 5.083751, 9.261446], [1.467387, 4.236373, 11.583898], [1.467185, 2.541966, 9.261446], [-0.000113, 1.694589, 11.583898], [5.869685, 5.083751, 9.261446], [4.402387, 4.236373, 11.583898], [4.402185, 2.541966, 9.261446], [2.934887, 1.694589, 11.583898]]}}, {"cell": "close-packed stack, one Tl, with no fault", "k_mesh": [15, 15, 6], "energy_eV": -69058.91662154395, "stress_GPa": [[0.1895, 0.0, -0.0], [0.0, 0.1895, -0.0], [-0.0, -0.0, -0.3157]], "total_site_moment_bohr_magnetons": 0.0, "start_made_by": "the ideal lattice", "start_angstrom": {"symbols": ["Tl", "Ti", "Ti", "Ti", "Ti", "Ti", "Ti", "Ti", "Ti", "Ti", "Ti", "Ti", "Ti", "Ti", "Ti", "Ti", "Ti", "Ti", "Ti", "Ti", "Ti", "Ti", "Ti", "Ti"], "cell": [[5.892, 0.0, 0.0], [2.946, 5.102622, 0.0], [0.0, 0.0, 13.962]], "positions": [[0.0, 0.0, 0.0], [7.365, 4.252185, 2.327], [1.473, 2.551311, 0.0], [5.892, 1.700874, 2.327], [2.946, 0.0, 0.0], [4.419, 4.252185, 2.327], [4.419, 2.551311, 0.0], [2.946, 1.700874, 2.327], [0.0, 0.0, 4.654], [7.365, 4.252185, 6.981], [1.473, 2.551311, 4.654], [5.892, 1.700874, 6.981], [2.946, 0.0, 4.654], [4.419, 4.252185, 6.981], [4.419, 2.551311, 4.654], [2.946, 1.700874, 6.981], [0.0, 0.0, 9.308], [7.365, 4.252185, 11.635], [1.473, 2.551311, 9.308], [5.892, 1.700874, 11.635], [2.946, 0.0, 9.308], [4.419, 4.252185, 11.635], [4.419, 2.551311, 9.308], [2.946, 1.700874, 11.635]]}, "relaxed_by_dft_angstrom": {"symbols": ["Tl", "Ti", "Ti", "Ti", "Ti", "Ti", "Ti", "Ti", "Ti", "Ti", "Ti", "Ti", "Ti", "Ti", "Ti", "Ti", "Ti", "Ti", "Ti", "Ti", "Ti", "Ti", "Ti", "Ti"], "cell": [[5.892, 0.0, 0.0], [2.946, 5.102622, 0.0], [0.0, 0.0, 13.962]], "positions": [[-0.0, -0.0, -0.0], [7.343288, 4.239649, 2.376023], [1.507108, 2.531619, -0.0], [5.892, 1.725945, 2.376023], [2.946, 0.039384, -0.0], [4.440712, 4.239649, 2.376023], [4.384892, 2.531619, -0.0], [2.946, 1.700874, 2.420337], [-0.0, -0.0, 4.614694], [7.374522, 4.257683, 6.981], [1.465598, 2.555585, 4.675119], [5.892, 1.689879, 6.981], [2.946, -0.008547, 4.675119], [4.409478, 4.257683, 6.981], [4.426402, 2.555585, 4.675119], [2.946, 1.700874, 6.981], [-0.0, -0.0, 9.347306], [7.343288, 4.239649, 11.585977], [1.465598, 2.555585, 9.286881], [5.892, 1.725945, 11.585977], [2.946, -0.008547, 9.286881], [4.440712, 4.239649, 11.585977], [4.426402, 2.555585, 9.286881], [2.946, 1.700874, 11.541663]]}}, {"cell": "close-packed stack, one Tl in layer 1 from a fault", "k_mesh": [15, 15, 6], "energy_eV": -69058.63265109685, "stress_GPa": [[0.405, 0.0016, -0.0149], [0.0016, 0.4069, 0.0086], [-0.0149, 0.0086, -0.983]], "total_site_moment_bohr_magnetons": 0.0, "start_made_by": "the ideal lattice", "start_angstrom": {"symbols": ["Tl", "Ti", "Ti", "Ti", "Ti", "Ti", "Ti", "Ti", "Ti", "Ti", "Ti", "Ti", "Ti", "Ti", "Ti", "Ti", "Ti", "Ti", "Ti", "Ti", "Ti", "Ti", "Ti", "Ti"], "cell": [[5.892, 0.0, 0.0], [2.946, 5.102622, 0.0], [-1.473, 0.850437, 13.962]], "positions": [[0.0, 0.0, 0.0], [7.365, 4.252185, 2.327], [1.473, 2.551311, 0.0], [5.892, 1.700874, 2.327], [2.946, 0.0, 0.0], [4.419, 4.252185, 2.327], [4.419, 2.551311, 0.0], [2.946, 1.700874, 2.327], [2.946, 5.102622, 4.654], [1.473, 4.252185, 6.981], [1.473, 2.551311, 4.654], [-0.0, 1.700874, 6.981], [5.892, 5.102622, 4.654], [4.419, 4.252185, 6.981], [4.419, 2.551311, 4.654], [2.946, 1.700874, 6.981], [2.946, 5.102622, 9.308], [1.473, 4.252185, 11.635], [1.473, 2.551311, 9.308], [-0.0, 1.700874, 11.635], [5.892, 5.102622, 9.308], [4.419, 4.252185, 11.635], [4.419, 2.551311, 9.308], [2.946, 1.700874, 11.635]]}, "relaxed_by_dft_angstrom": {"symbols": ["Tl", "Ti", "Ti", "Ti", "Ti", "Ti", "Ti", "Ti", "Ti", "Ti", "Ti", "Ti", "Ti", "Ti", "Ti", "Ti", "Ti", "Ti", "Ti", "Ti", "Ti", "Ti", "Ti", "Ti"], "cell": [[5.892, 0.0, 0.0], [2.946, 5.102622, 0.0], [-1.473, 0.850437, 13.962]], "positions": [[-0.000446, 0.000258, -0.032806], [7.356812, 4.24414, 2.373858], [1.480304, 2.547094, 0.026199], [5.894873, 1.711987, 2.373858], [2.94574, 0.00713, 0.026945], [4.430518, 4.245535, 2.369937], [4.412695, 2.547971, 0.026945], [2.945777, 1.701003, 2.461889], [2.948963, 5.100911, 4.607427], [1.478847, 4.259229, 6.966326], [1.462945, 2.557116, 4.686504], [-0.003177, 1.692288, 6.966326], [5.891128, 5.089912, 4.685974], [4.413759, 4.255211, 6.961966], [4.429571, 2.558422, 4.685974], [2.948914, 1.699191, 6.98719], [2.932777, 5.110257, 9.290137], [1.473147, 4.202376, 11.577556], [1.472072, 2.551847, 9.297342], [0.043209, 1.725651, 11.577556], [5.904957, 5.111534, 9.299686], [4.416475, 4.253643, 11.518651], [4.41776, 2.535633, 9.299686], [2.89838, 1.728367, 11.584876]]}}, {"cell": "close-packed stack, one Tl in layer 2 from a fault", "k_mesh": [15, 15, 6], "energy_eV": -69058.51327132207, "stress_GPa": [[0.2996, 0.0035, -0.003], [0.0035, 0.3037, 0.0017], [-0.003, 0.0017, -1.2165]], "total_site_moment_bohr_magnetons": 0.0, "start_made_by": "the ideal lattice", "start_angstrom": {"symbols": ["Ti", "Tl", "Ti", "Ti", "Ti", "Ti", "Ti", "Ti", "Ti", "Ti", "Ti", "Ti", "Ti", "Ti", "Ti", "Ti", "Ti", "Ti", "Ti", "Ti", "Ti", "Ti", "Ti", "Ti"], "cell": [[5.892, 0.0, 0.0], [2.946, 5.102622, 0.0], [-1.473, 0.850437, 13.962]], "positions": [[0.0, 0.0, 0.0], [7.365, 4.252185, 2.327], [1.473, 2.551311, 0.0], [5.892, 1.700874, 2.327], [2.946, 0.0, 0.0], [4.419, 4.252185, 2.327], [4.419, 2.551311, 0.0], [2.946, 1.700874, 2.327], [2.946, 5.102622, 4.654], [1.473, 4.252185, 6.981], [1.473, 2.551311, 4.654], [-0.0, 1.700874, 6.981], [5.892, 5.102622, 4.654], [4.419, 4.252185, 6.981], [4.419, 2.551311, 4.654], [2.946, 1.700874, 6.981], [2.946, 5.102622, 9.308], [1.473, 4.252185, 11.635], [1.473, 2.551311, 9.308], [-0.0, 1.700874, 11.635], [5.892, 5.102622, 9.308], [4.419, 4.252185, 11.635], [4.419, 2.551311, 9.308], [2.946, 1.700874, 11.635]]}, "relaxed_by_dft_angstrom": {"symbols": ["Ti", "Tl", "Ti", "Ti", "Ti", "Ti", "Ti", "Ti", "Ti", "Ti", "Ti", "Ti", "Ti", "Ti", "Ti", "Ti", "Ti", "Ti", "Ti", "Ti", "Ti", "Ti", "Ti", "Ti"], "cell": [[5.892, 0.0, 0.0], [2.946, 5.102622, 0.0], [-1.473, 0.850437, 13.962]], "positions": [[0.044784, 0.025309, -0.044512], [7.365225, 4.252055, 2.302805], [1.473474, 2.499872, -0.044512], [5.85491, 1.722288, 2.356164], [2.901714, 0.025569, -0.044198], [4.419274, 4.209406, 2.356405], [4.418706, 2.551481, -0.07051], [2.983185, 1.722027, 2.356405], [2.959101, 5.110333, 4.701983], [1.473308, 4.252007, 6.930457], [1.472873, 2.536109, 4.701983], [0.008063, 1.696219, 6.992429], [5.87871, 5.110295, 4.702226], [4.417706, 4.261624, 6.992959], [4.41904, 2.551288, 4.757598], [2.937179, 1.697275, 6.992959], [2.940909, 5.101887, 9.29212], [1.46684, 4.255742, 11.618858], [1.471091, 2.556088, 9.29212], [-0.001275, 1.70161, 11.634627], [5.89665, 5.099937, 9.293298], [4.425627, 4.253655, 11.623104], [4.420866, 2.550234, 9.30213], [2.948041, 1.6944, 11.623104]]}}, {"cell": "close-packed stack, one Tl in layer 3 from a fault", "k_mesh": [15, 15, 6], "energy_eV": -69058.27096004122, "stress_GPa": [[0.3476, -0.0182, -0.0059], [-0.0182, 0.3266, 0.0034], [-0.0059, 0.0034, -1.518]], "total_site_moment_bohr_magnetons": 0.0, "start_made_by": "the ideal lattice", "start_angstrom": {"symbols": ["Ti", "Ti", "Ti", "Ti", "Ti", "Ti", "Ti", "Ti", "Tl", "Ti", "Ti", "Ti", "Ti", "Ti", "Ti", "Ti", "Ti", "Ti", "Ti", "Ti", "Ti", "Ti", "Ti", "Ti"], "cell": [[5.892, 0.0, 0.0], [2.946, 5.102622, 0.0], [-1.473, 0.850437, 13.962]], "positions": [[0.0, 0.0, 0.0], [7.365, 4.252185, 2.327], [1.473, 2.551311, 0.0], [5.892, 1.700874, 2.327], [2.946, 0.0, 0.0], [4.419, 4.252185, 2.327], [4.419, 2.551311, 0.0], [2.946, 1.700874, 2.327], [2.946, 5.102622, 4.654], [1.473, 4.252185, 6.981], [1.473, 2.551311, 4.654], [-0.0, 1.700874, 6.981], [5.892, 5.102622, 4.654], [4.419, 4.252185, 6.981], [4.419, 2.551311, 4.654], [2.946, 1.700874, 6.981], [2.946, 5.102622, 9.308], [1.473, 4.252185, 11.635], [1.473, 2.551311, 9.308], [-0.0, 1.700874, 11.635], [5.892, 5.102622, 9.308], [4.419, 4.252185, 11.635], [4.419, 2.551311, 9.308], [2.946, 1.700874, 11.635]]}, "relaxed_by_dft_angstrom": {"symbols": ["Ti", "Ti", "Ti", "Ti", "Ti", "Ti", "Ti", "Ti", "Tl", "Ti", "Ti", "Ti", "Ti", "Ti", "Ti", "Ti", "Ti", "Ti", "Ti", "Ti", "Ti", "Ti", "Ti", "Ti"], "cell": [[5.892, 0.0, 0.0], [2.946, 5.102622, 0.0], [-1.473, 0.850437, 13.962]], "positions": [[-0.000456, 0.000264, 0.061776], [7.338258, 4.232414, 2.291081], [1.463039, 2.557062, -0.024372], [5.895751, 1.733918, 2.291081], [2.945904, -0.012014, -0.018229], [4.44736, 4.235811, 2.293793], [4.429357, 2.557402, -0.018229], [2.944586, 1.70169, 2.248001], [2.942984, 5.104363, 4.651005], [1.455868, 4.238789, 7.018251], [1.507282, 2.531518, 4.672223], [0.003035, 1.722409, 7.018251], [5.890005, 5.142667, 4.672114], [4.437599, 4.241447, 7.014244], [4.383323, 2.533016, 4.672114], [2.944273, 1.701871, 7.065474], [2.943712, 5.103943, 9.249924], [1.479168, 4.263316, 11.627417], [1.46578, 2.55548, 9.325837], [-0.006556, 1.689967, 11.627417], [5.894725, 5.096746, 9.316161], [4.413056, 4.255617, 11.600333], [4.425452, 2.551889, 9.316161], [2.952494, 1.697125, 11.648169]]}}], "run_times": ["r²SCAN lattice constants in the DFT code (2 atoms): 86 s on 16 vCPUs (Intel Xeon).", "r²SCAN equation of state in the DFT code (2 atoms): 23 s on 16 vCPUs (Intel Xeon).", "vibrations with the learned potential PET-MAD (96 atoms): 45 s on 16 vCPUs (AMD EPYC).", "search for sites, and vibrations, with the learned potential PET-MAD (96 atoms): 74 s on 16 vCPUs (AMD EPYC).", "r²SCAN relaxation, 4 runs (24 to 96 atoms): 23 to 239 s each on 16 vCPUs (AMD EPYC).", "r²SCAN relaxation, 4 runs (24 atoms): 324 to 672 s each on 60 vCPUs (AMD EPYC).", "search for states of lower symmetry with the learned potential PET-MAD (24 atoms): 23 s on 16 vCPUs (Intel Xeon)."]}